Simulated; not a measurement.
{"formula": "Y9Mg4Ir", "space_group": "P6_3/mmc", "property": "relaxed structure and formation energy", "method": {"name": "r²SCAN", "program": "dft", "known_error": "On alloys and other crystals with few anions or none in our tests, it missed measured formation enthalpies by 0.05 eV per atom and volumes by 1.5% on average. Its competing phases and elements may have used any of our builds. Put on one zero, their energies agreed within 0.13 meV per atom in nine of ten, but about one magnetic run in fifty ended in another state."}, "notes": ["A learned potential took the relaxation's first steps, and DFT finished it. No distortion of lower symmetry was looked for, except any that an order of spins or orbitals brings, so the crystal may be unstable against one.", "The values with spin–orbit coupling rest on a further run, with no atom moved and the spins started along c. All the others leave it out.", "The hull is built from a list of measured and predicted phases of these elements, in the same method. Most of those were relaxed by a learned potential and then loosely by DFT, which in a few left the potential's cell as it was.", "In our tests the cohesive energies of 22 transition metals missed by 0.4 eV per atom on average, and a compound carries its elements' errors in proportion.", "The states at the Fermi level are averaged over about 0.1 eV.", "A label such as Y1 counts that element's sites, in the structure's order.", "The formation energy is relative to hcp Y (ferromagnetic in r²SCAN, unlike the real metal; the moments lower that metal by about 40 meV per Y atom), hcp Mg and fcc Ir.", "Our list of phases has no other structure of this formula, so none was compared."], "caution": "Some of these results are doubtful; see the notes after them.", "values": {"formation_energy_eV_per_atom": -0.255, "energy_above_hull_meV_per_atom": 0, "cohesive_energy_eV_per_atom": 3.9, "band_gap_eV": 0.0, "states_at_fermi_level_per_eV_per_atom": 0.75, "unenhanced_sommerfeld_coefficient_mJ_per_K2_per_mol_of_atoms": 1.77, "density_g_per_cm3": 4.5, "volume_Å3_per_atom": 28.75, "magnetic_order": "ferromagnetic", "kind_of_order_is_decided_in_this_method": false, "net_moment_μB_per_formula_unit": 1.11, "formation_energy_with_spin_orbit_eV_per_atom": -0.253, "band_gap_with_spin_orbit_eV": 0.0, "states_at_fermi_level_with_spin_orbit_per_eV_per_atom": 0.71, "dimensions_of_bonding": 3, "is_polar": false, "nearest_neighbours_Å": {"Y–Ir": 2.8, "Mg–Mg": 3.04, "Y–Mg": 3.31}, "neighbours": {"Y1": "2 Mg at 3.31 Å, 1 Ir at 3.52 Å and 10 Y (4 at 3.59, 2 at 3.64 and 4 at 3.69 Å)", "Y2": "1 Ir at 2.80 Å, 4 Mg (1 at 3.49 and 3 at 3.58 Å) and 9 Y at 3.59 to 3.72 Å", "Mg1": "6 Mg at 3.04 Å and 6 Y at 3.58 Å [icosahedron]", "Mg2": "4 Mg (2 at 3.04 and 2 at 3.13 Å) and 8 Y (2 at 3.31, 2 at 3.49 and 4 at 3.58 Å) [icosahedron]", "Ir": "9 Y (6 at 2.80 and 3 at 3.52 Å)"}, "lowest_mixture_of_other_formulas": [{"formula": "YMg", "space_group": "Pm-3m", "share_of_atoms": 0.429, "formation_energy_eV_per_atom": -0.112, "structure_is_from": "the Materials Project"}, {"formula": "Y4MgIr", "space_group": "F-43m", "share_of_atoms": 0.429, "formation_energy_eV_per_atom": -0.445, "structure_is_from": "the Materials Project"}, {"formula": "Y", "share_of_atoms": 0.143}], "energy_above_that_mixture_meV_per_atom": -16}, "structure": {"cell": {"a": 9.748, "c": 9.78}, "sites": [["Y", "6h", 0.5421, 0.0842, 0.25], ["Y", "12k", 0.2093, 0.4186, 0.06], ["Mg", "2a", 0, 0, 0], ["Mg", "6h", 0.8928, 0.7856, 0.25], ["Ir", "2c", "1/3", "2/3", 0.25]], "relaxed_in": "r²SCAN", "before_relaxation": {"source": "a guess, made by putting other elements into another crystal's structure, and relaxing or resizing it with learned potentials", "space_group": "P6_3/mmc", "cell": {"a": 9.738, "c": 9.851}, "sites": [["Y", "6h", 0.5416, 0.0832, 0.25], ["Y", "12k", 0.2093, 0.4186, 0.0597], ["Mg", "2a", 0, 0, 0], ["Mg", "6h", 0.8923, 0.7846, 0.25], ["Ir", "2c", "1/3", "2/3", 0.25]]}}, "notes_on_the_results": {"notes": ["The relaxed crystal is itself among the listed phases, one built by analogy with a form of Y₉Mg₄Co.", "The magnetic order is undecided, since the lowest states are too close to rank with confidence. DFT often gives a metal weak moments that the real one lacks, so this one's may not be real."]}, "run_times": {"relaxation_and_ground_state": ["The learned potential PET-MAD, first guess at the structure, which DFT may not use (28 atoms): 9 s on 4 vCPUs (AMD EPYC).", "r²SCAN single point, 2 runs (28 atoms): 43 s (4×4×4 k-mesh, light settings) and 2.5 min (3×3×3 k-mesh, spin-polarised) on 4 vCPUs (Intel Xeon).", "r²SCAN single point, 12 runs: from 9 s (28 atoms, 5×5×5 k-mesh) to 3.1 min (28 atoms, 4×4×4 k-mesh, spin-polarised, light settings) on 16 vCPUs, summing to 13 min.", "r²SCAN relaxation, 2 runs (28 atoms, 4×4×4 k-mesh, 4 steps): 50 s and 95 s (spin-polarised) on 16 vCPUs (Intel Xeon).", "r²SCAN single point with band energies (28 atoms, 5×5×5 k-mesh, bands at 56 k-points, spin-polarised): 3.6 min on 16 vCPUs (Intel Xeon).", "r²SCAN single point with density of states (28 atoms, 3×3×3 k-mesh, 6×6×6 k-mesh for the density of states, spin-polarised): 31 s on 16 vCPUs (AMD EPYC).", "r²SCAN+SOC single point with density of states (28 atoms, 3×3×3 k-mesh, 6×6×6 k-mesh for the density of states): 2.8 min on 16 vCPUs (Intel Xeon).", "Together these used 6.1 vCPU-hours."]}}